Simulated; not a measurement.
{"formula": "UPu4S10", "space_group": "I4/m", "property": "band gap", "method": {"name": "HSE06, without phonons or spin–orbit coupling", "program": "dft", "known_error": "We have no test on such magnets, and in our tests on four magnetic dioxides of actinides HSE06 missed the measured gap by 0.3 eV on average."}, "notes": ["The least direct gap is taken within one spin.", "HSE06's band edges were sought on its k-mesh, at points where the ground state's bands lie at or near their edges, and where its own levels pointed to a narrower gap. So a place that symmetry doesn't fix is usually taken from those bands, and is only rough.", "HSE06 with spin–orbit coupling isn't set up here for magnets.", "Spin–orbit coupling, which is left out, splits a partly filled f shell, and may change this gap markedly.", "Coordinates of k are in the reciprocal axes of the conventional cell.", "The remaining notes are on the crystal's structure and ground state.", "A partly filled 5f shell has several states in r²SCAN, and a calculation can end in one that is up to 0.1 eV per atom above the lowest, with another gap and another ranking of the magnetic orders.", "The ground state's moments on uranium and plutonium are the spins alone, without the orbital moments that spin–orbit coupling brings. The real moments on uranium and plutonium, and their order, may be quite different, or they may vanish.", "r²SCAN puts the filled 5f levels of uranium and plutonium too high and the empty ones too low, which can close a gap, and then makes its magnetic order unreliable.", "r²SCAN can give a metal moments that are too large, or that the real one lacks, and can choose the wrong order."], "caution": "The crystal's structure or ground state is in some doubt; see the notes after the results.", "values": {"band_gap_eV": 1.04, "gap_type": "indirect", "valence_top_at": "near k = (0, 0, 0.56)", "conduction_bottom_at": "zone-boundary point k = (0.5, 0, 0.5)", "least_direct_gap_eV": 1.1, "least_direct_gap_at": "near k = (0, 0, 0.47)", "band_gap_with_spin_orbit_eV": null}, "structure": {"cell": {"a": 10.283, "c": 6.428}, "sites": [["U", "2a", 0, 0, 0], ["Pu", "8h", 0.1994, 0.3993, 0], ["S", "4d", 0, 0.5, 0.25], ["S", "16i", 0.0982, 0.1979, 0.2491]], "relaxed_in": "r²SCAN", "starting_structure": "a calculated one from the Alexandria database"}, "ground_state": {"method": "r²SCAN", "program": "dft", "energy_above_hull_meV_per_atom": 18, "band_gap_eV": 0.0, "band_gap_with_spin_orbit_eV": 0.0, "magnetic_order": "ferromagnetic", "kind_of_order_is_decided_in_this_method": false}, "notes_on_the_results": {"notes": ["Both edges belong to the majority spin.", "The structure was relaxed as a metal's, since r²SCAN leaves it no gap.", "The remaining notes are on the crystal's structure and ground state.", "The magnetic order is undecided, since a further order might lie lower by a rougher run, and the search that included it couldn't be completed.", "Spin–orbit coupling takes the ground state's density of states at the Fermi level from 0.60 to 0.88 per eV per atom. So large a change may come from a sharp peak, and is then unreliable."]}, "run_times": {"this_property": ["r²SCAN single point, with its SCF unconverged, 2 runs (60 atoms, 64 k-points, spin-polarised): 64 to 71 min each on 16 vCPUs.", "r²SCAN single point, out of memory (60 atoms, 64 k-points, spin-polarised): 3 s on 32 vCPUs (Intel Xeon).", "HSE06 single point with band energies (15 atoms, 45 k-points, bands at 12 k-points, spin-polarised): 34 min on 16 vCPUs (Intel Xeon).", "HSE06 single point with band energies (15 atoms, 45 k-points, bands at 12 k-points, spin-polarised): 17 min on 32 vCPUs (Intel Xeon).", "PBEsol+U single point, 2 runs (15 atoms, 3×3×3 k-mesh, spin-polarised): 20 to 55 s each on 4 vCPUs (Intel Xeon).", "PBEsol+U search for the lowest filling of the orbitals (15 atoms, 3×3×3 k-mesh, spin-polarised, light settings): 2.7 min on 4 vCPUs (Intel Xeon).", "Together these used 55 vCPU-hours."]}}